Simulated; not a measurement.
{"formula": "NbTe2", "space_group": "P-6m2", "property": "Bader charges", "method": {"name": "r²SCAN+rVV10, with Bader's analysis of the density", "program": "our DFT code", "known_error": "In our tests on over 100 crystals, our DFT code's and VASP's mean charges of an element differed by 0.01 e in the median, and by about 0.3 e at most, in perchlorates, where our DFT code's match a calculation with all the electrons."}, "notes": ["A Bader charge is not an oxidation state: in a salt it's usually smaller, and in an alloy it also counts how the atoms share the space.", "Our own script averages the atoms' charges, and gives any maximum of the density on a bond between two like atoms of a non-metal or metalloid to those atoms.", "Electrons between the atoms, as in an electride, count as an atom's unless the density has a maximum there.", "The values leave out spin–orbit coupling.", "The remaining notes are on the crystal's structure and ground state.", "r²SCAN+rVV10 can give a metal moments that are too large, or that the real one lacks, and can choose the wrong order."], "caution": "The crystal's structure or ground state is in some doubt; see the notes after the results.", "values": {"mean_charges_e": {"Nb": 1.21, "Te": -0.6}, "mean_basin_volumes_Å3": {"Nb": 16.0, "Te": 33.3}}, "structure": {"cell": {"a": 3.709, "c": 27.707}, "sites": [["Nb", "1a", 0, 0, 0], ["Nb", "1d", "1/3", "2/3", 0.5], ["Nb", "2g", 0, 0, 0.249], ["Te", "2g", 0, 0, 0.4343], ["Te", "2h", "1/3", "2/3", 0.0656], ["Te", "2i", "2/3", "1/3", 0.1838], ["Te", "2i", "2/3", "1/3", 0.315]], "relaxed_in": "r²SCAN+rVV10", "starting_structure": "a calculated one from the Open Quantum Materials Database"}, "ground_state": {"method": "r²SCAN+rVV10", "program": "our DFT code", "energy_above_hull_meV_per_atom": 0, "magnetic_order": "ferrimagnetic", "kind_of_order_is_decided_in_this_method": false}, "notes_on_the_results": {"notes": ["The remaining notes are on the crystal's structure and ground state.", "The magnetic order is undecided, since the lowest states are too close to rank with confidence.", "Spin–orbit coupling takes the ground state's density of states at the Fermi level from 0.43 to 0.51 per eV per atom."]}, "run_times": {"this_property": ["Our DFT code, r²SCAN+rVV10 single point with Bader charges (12 atoms, 338 k-points, spin-polarised): 92 s on 16 vCPUs (Intel Xeon)."]}}